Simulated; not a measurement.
{"formula": "MgTi2CoIr2Ga2", "space_group": "P-4m2", "property": "Mössbauer parameters", "of": {"nucleus": "193Ir"}, "method": {"name": "r²SCAN", "program": "dft", "known_error": "These runs use the DFT code's usual PAW data, as the ground state did."}, "notes": ["The hyperfine field rests on the calculated magnetic order, leaves out its orbital and dipolar parts, which can be as large, and isn't given as a value. It has hardly been tested at this nucleus, and may be several times off.", "Spin–orbit coupling is left out, which can move the gradients at and beside Ir. In our tests it moved some heavy elements' by next to nothing, and Bi's in Bi₂Se₃ by over half.", "The gradients are those of the magnetic state, whose order, uneven filling of the orbitals or slight distortion can give a site a gradient or an asymmetry that the structure's symmetry forbids.", "The remaining notes are on the crystal's structure and ground state.", "r²SCAN puts the magnetic metals Cr, Fe and Co too low in energy beside many of their compounds, so one that has been made can seem unstable, most of all where that element is among its competing phases.", "r²SCAN can give a metal moments that are too large, or that the real one lacks, and can choose the wrong order."], "values": {"sites": {"Ir1": {"isomer_shift_mm_per_s": 0.64, "quadrupole_splitting_mm_per_s": 1.7, "Vzz_1e21_V_per_m2": 11.0, "asymmetry": 0, "Vzz_axis": "along c", "contact_hyperfine_field_T": null}, "Ir2": {"isomer_shift_mm_per_s": 0.95, "quadrupole_splitting_mm_per_s": -1.8, "Vzz_1e21_V_per_m2": -11.7, "asymmetry": 0, "Vzz_axis": "along c", "contact_hyperfine_field_T": null}}, "mean_isomer_shift_mm_per_s": 0.8}, "structure": {"cell": {"a": 4.303, "c": 6.181}, "sites": [["Mg", "1a", 0, 0, 0], ["Ti", "2g", 0, 0.5, 0.2644], ["Co", "1c", 0.5, 0.5, 0.5], ["Ir", "1b", 0.5, 0.5, 0], ["Ir", "1d", 0, 0, 0.5], ["Ga", "2g", 0, 0.5, 0.7406]], "relaxed_in": "r²SCAN", "starting_structure": "a calculated one from the Open Quantum Materials Database"}, "ground_state": {"method": "r²SCAN", "program": "dft", "energy_above_hull_meV_per_atom": 57, "magnetic_order": "antiferromagnetic"}, "notes_on_the_results": {"notes": ["The parameters are for atoms at rest. Velocities are for the γ ray of 73 keV. The splitting has the sign of eQVzz, for the ground level's tabulated quadrupole moment Q of +751 mb (Stone, IAEA, INDC(NDS)-0833, 2021). A site's number counts its element's sites in the structure's order.", "At Ir1 the calculation gives a contact hyperfine field of size 22.9 T.", "At Ir2 the calculation gives a contact hyperfine field of zero.", "By Löwdin's projections in the DFT code, Ir1's d orbitals hold 8.13 electrons, and dxy + dx²−y² − (dxz + dyz)/2 − dz² is +0.06, with z along the axis of Vzz; Ir2's d orbitals hold 8.05 electrons, and dxy + dx²−y² − (dxz + dyz)/2 − dz² is −0.06, with z along the axis of Vzz. These counts move charge from anions to cations, so they compare only between sites with like neighbours, and to about 0.03 electron. A positive imbalance makes Vzz more positive, but uneven p orbitals, which aren't counted, often outweigh it.", "The isomer shift is against Ir metal, from the density at the nucleus by a straight line that is fitted to the measured shifts of 7 sites. So few sites make the known error itself unsure, and five of them are complex ions, which we calculated in salts of our own choice."]}, "run_times": {"this_property": ["r²SCAN single point with electric field gradients (16 atoms, 864 k-points, spin-polarised): 3.3 min on 16 vCPUs (Intel Xeon).", "r²SCAN single point with electric field gradients on a coarser k-mesh as a check (16 atoms, 392 k-points, spin-polarised): 5.1 min on 4 vCPUs (Intel Xeon).", "r²SCAN single point (16 atoms, 392 k-points, spin-polarised): 72 s on 16 vCPUs (AMD EPYC).", "Together these used 92 vCPU-minutes."]}}